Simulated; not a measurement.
{"formula": "CaZrSe3", "space_group": "Pnma", "property": "relaxed structure and formation energy", "method": {"name": "r²SCAN+rVV10", "program": "dft"}, "notes": ["A learned potential took the relaxation's first steps, and DFT finished it. No distortion of lower symmetry was looked for, except any that an order of spins or orbitals brings, so the crystal may be unstable against one.", "The hull is built from a list of measured and predicted phases of these elements, in the same method. Most of those were relaxed by a learned potential and then loosely by DFT, which in a few left the potential's cell as it was.", "In our tests the cohesive energies of 22 transition metals missed by 0.4 eV per atom on average, and a compound carries its elements' errors in proportion.", "A label such as Se1 counts that element's sites, in the structure's order.", "The formation energy is relative to fcc Ca, ω-Zr (lower in r²SCAN+rVV10 than its usual form) and trigonal Se.", "Our list of phases has no other structure of this formula, so none was compared."], "caution": "Some of these results are doubtful; see the notes after them.", "structure": {"cell": {"a": 8.746, "b": 3.864, "c": 14.565}, "sites": [["Ca", "4c", 0.101, 0.25, 0.201], ["Zr", "4c", 0.3068, 0.25, 0.9545], ["Se", "4c", 0.0023, 0.25, 0.3945], ["Se", "4c", 0.1749, 0.25, 0.7934], ["Se", "4c", 0.3419, 0.25, 0.543]], "relaxed_in": "r²SCAN+rVV10", "before_relaxation": {"source": "a calculated one from the Alexandria database", "space_group": "Pnma", "cell": {"a": 8.85, "b": 3.888, "c": 14.717}, "sites": [["Ca", "4c", 0.1026, 0.25, 0.2025], ["Zr", "4c", 0.3058, 0.25, 0.9548], ["Se", "4c", 0.0035, 0.25, 0.3953], ["Se", "4c", 0.1745, 0.25, 0.794], ["Se", "4c", 0.3416, 0.25, 0.5443]]}}, "values": {"formation_energy_eV_per_atom": -1.812, "energy_above_hull_meV_per_atom": 65, "cohesive_energy_eV_per_atom": 5.07, "band_gap_eV": 0.49, "gap_is_direct": true, "least_direct_gap_eV": 0.49, "density_g_per_cm3": 4.97, "volume_Å3_per_atom": 24.61, "magnetic_order": "none", "dimensions_of_bonding": 3, "is_polar": false, "nearest_neighbours_Å": {"Zr–Se": 2.61, "Ca–Se": 2.95}, "neighbours": {"Ca": "8 Se (7 at 2.95 to 3.09 and 1 at 3.77 Å) [1 more Se at 4.22 Å]", "Zr": "6 Se at 2.61 to 2.79 Å [ZrSe₆ octahedron, angles 83 to 103°]", "Se1": "3 Zr (2 at 2.70 and 1 at 2.79 Å) and 2 Ca at 2.95 and 3.77 Å", "Se2": "1 Zr at 2.61 Å and 4 Ca (2 at 3.06 and 2 at 3.09 Å)", "Se3": "2 Zr at 2.66 Å (93° apart) and 2 Ca at 3.05 Å"}, "shortest_distances_of_other_pairs_Å": {"Ca–Ca": 3.86, "Zr–Zr": 3.86}, "lowest_mixture_of_other_formulas": [{"formula": "ZrSe2", "space_group": "P-3m1", "share_of_atoms": 0.6, "formation_energy_eV_per_atom": -1.57, "structure_is_from": "the Materials Project"}, {"formula": "CaSe", "space_group": "Fm-3m", "share_of_atoms": 0.4, "formation_energy_eV_per_atom": -2.337, "structure_is_from": "the Materials Project"}], "energy_above_that_mixture_meV_per_atom": 65}, "notes_on_the_results": {"notes": ["With a gap as narrow as this crystal's, r²SCAN+rVV10 can put the wrong valley lowest, as it does in Ge.", "Through its 8 Se, Ca shares faces with 4 Ca and 1 Zr, edges with 2 Zr, and corners with 4 Ca and 7 Zr. Through its 6 Se, Zr shares a face with 1 Ca, edges with 2 Ca and 4 Zr, and corners with 7 Ca.", "No moments survive from a start with parallel spins.", "The band gap is direct, at Γ.", "In r²SCAN+rVV10, a gap as narrow as this crystal's is often half the real one, or less."], "on_the_method": {"known_error": "On compounds with a large volume per atom in our tests, it missed measured formation enthalpies by 0.06 eV per atom and volumes by 1.7% on average. Its competing phases and elements may have used any of our builds. Put on one zero, their energies agreed within 0.13 meV per atom in nine of ten, but about one magnetic run in fifty ended in another state."}}, "run_times": {"relaxation_and_ground_state": ["The learned potential PET-MAD, first guess at the structure, which DFT may not use (20 atoms): 10 s on 4 vCPUs (AMD EPYC).", "r²SCAN+rVV10 single point (20 atoms, 20 k-points, spin-polarised): 29 s on 4 vCPUs (Intel Xeon).", "r²SCAN+rVV10 single point, 2 runs (20 atoms): 6 s (84 k-points) and 8 s (96 k-points) on 16 vCPUs (AMD EPYC).", "r²SCAN+rVV10 relaxation (20 atoms, 42 k-points, 6 steps): 23 s on 16 vCPUs (Intel Xeon).", "r²SCAN+rVV10 single point with band energies, 2 runs (20 atoms, 48 k-points): 6 s (bands at 5 k-points) and 39 s (bands at 90 k-points) on 16 vCPUs.", "Together these used 24 vCPU-minutes."]}}